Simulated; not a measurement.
{"formula": "BeSnN2", "space_group": "Pna2_1", "property": "Seebeck coefficient against doping and temperature", "of": {"carriers": "electrons"}, "method": {"name": "Boltzmann equation at a constant relaxation time, on HSE06's bands with spin–orbit coupling, as our own script fitted them to its levels and r²SCAN's", "program": "The DFT code and BoltzTraP2 26.3.1", "known_error": "In our only tests with gaps over 1 eV in r²SCAN, on three oxides and TiCoSb, whose gaps reach 2.2 eV, it fell short of all 14 measured coefficients, typically by a third."}, "notes": ["BoltzTraP2 interpolated the bands from 124 k-points that symmetry leaves distinct, and misses further points near the edges by about 1 meV.", "Each mass is that of one parabolic band with as many electrons and the same conductivity or Seebeck coefficient.", "The values without an axis are for grains of all orientations side by side.", "While one sign of carrier conducts, the coefficient depends on how the relaxation time changes with energy, and not on its length. The second set of values has scattering in proportion to the density of states, which in doped crystals missed measurements by more, nearly always falling short, and sometimes had the wrong sign.", "The highest power factor is sought among the dopings of 10¹⁷ to 10²¹ per cm³ that give the coefficient the carriers' own sign, and leave the Fermi level within 0.5 eV of the gap.", "Doping only moves the Fermi level in the static crystal's bands, which is crude at 10²¹ per cm³. Phonon drag and polarons are left out, and whether the crystal can be so doped or so heated isn't calculated.", "The remaining notes are on the crystal's structure and ground state.", "The gap in r²SCAN is typically 20 to 30% too narrow, by our tests."], "caution": "Some of these results are doubtful; see the notes after them.", "structure": {"cell": {"a": 5.502, "b": 6.236, "c": 5.101}, "sites": [["Be", "4a", 0.0747, 0.1244, 0], ["Sn", "4a", 0.1036, 0.6223, 0.0032], ["N", "4a", 0.0527, 0.1014, 0.6532], ["N", "4a", 0.1032, 0.6472, 0.5959]], "relaxed_in": "r²SCAN", "starting_structure": "a guess, made by putting other elements into another crystal's structure, and relaxing or resizing it with learned potentials"}, "values": {"net_doping_per_cm3": [1e+18, 1e+19, 1e+20, 1e+21], "seebeck_coefficient_microvolt_per_K": {"300 K": [-318, -140, -38, null], "600 K": [-409, -219, -75, null], "900 K": [-465, -271, -108, null]}, "seebeck_coefficient_with_scattering_by_density_of_states_microvolt_per_K": {"300 K": [-267, -100, -17, null], "600 K": [-355, -168, -38, null], "900 K": [-407, -215, -60, null]}, "seebeck_coefficient_by_axis_microvolt_per_K": {"a": {"300 K": [-318, -139, -38, null], "600 K": [-408, -218, -74, null], "900 K": [-464, -270, -107, null]}, "b": {"300 K": [-318, -140, -39, null], "600 K": [-410, -219, -76, null], "900 K": [-466, -272, -109, null]}, "c": {"300 K": [-318, -140, -38, null], "600 K": [-409, -219, -75, null], "900 K": [-465, -271, -109, null]}}, "conductivity_over_relaxation_time_1e18_per_ohm_m_s": {"300 K": [0.11, 1.0, 8.7, null], "600 K": [0.1, 0.98, 8.5, null], "900 K": [0.094, 0.93, 8.2, null]}, "conductivity_over_relaxation_time_by_axis_1e18_per_ohm_m_s": {"a": {"300 K": [0.097, 0.94, 7.7, null], "600 K": [0.09, 0.88, 7.5, null], "900 K": [0.084, 0.83, 7.3, null]}, "b": {"300 K": [0.11, 1.1, 9.1, null], "600 K": [0.1, 1.0, 8.9, null], "900 K": [0.098, 0.97, 8.6, null]}, "c": {"300 K": [0.11, 1.1, 9.3, null], "600 K": [0.11, 1.0, 9.1, null], "900 K": [0.1, 0.99, 8.8, null]}}, "fermi_level_above_the_conduction_band_bottom_eV": {"300 K": [-0.03, 0.06, 0.27, null], "600 K": [-0.11, 0.02, 0.26, null], "900 K": [-0.23, -0.03, 0.25, null]}, "conductivity_mass_in_electron_masses": {"300 K": [0.26, 0.27, 0.32, null], "600 K": [0.28, 0.29, 0.33, null], "900 K": [0.3, 0.3, 0.34, null]}, "seebeck_mass_in_electron_masses": {"300 K": [0.25, 0.26, 0.28, null], "600 K": [0.26, 0.26, 0.28, null], "900 K": [0.27, 0.27, 0.28, null]}, "highest_power_factor_over_relaxation_time_1e10_W_per_m_K2_s": {"300 K": 2.0, "600 K": 5.5, "900 K": 9.9}, "doping_at_that_power_factor_per_cm3": {"300 K": 1e+19, "600 K": 3e+19, "900 K": 6e+19}, "seebeck_coefficient_at_that_power_factor_microvolt_per_K": {"300 K": -132, "600 K": -136, "900 K": -138}, "gap_of_these_bands_eV": 2.56}, "ground_state": {"method": "r²SCAN", "program": "dft", "energy_above_hull_meV_per_atom": 57, "magnetic_order": "none"}, "notes_on_the_results": {"notes": ["The bands are r²SCAN's, corrected by a fit to HSE06's own levels at 42 k-points. Near the edges the fit misses a point that is left out of it by about 2 meV, on average.", "The bands have a gap of 2.56 eV, against a gap of 1.80 eV in r²SCAN with spin–orbit coupling.", "Within 0.3 eV of their bottom, the conduction bands have minima at Γ (one valley).", "A null Seebeck coefficient at one doping is where the Fermi level would lie over 0.5 eV beyond the gap, which wasn't calculated."]}, "run_times": {"this_property": ["r²SCAN+SOC single point with band energies, 4 runs (16 atoms, 54 k-points): from 7 s (bands at 10 k-points) to 19 s (bands at 60 k-points) on 16 vCPUs (AMD EPYC), summing to 51 s.", "Gaussian-process model of a hybrid's correction to the bands, 3 runs: 1 to 2 s each on 4 vCPUs (AMD EPYC), summing to 4 s.", "HSE06+SOC single point with band energies, 2 runs (16 atoms, 24 k-points, light settings): 98 s (bands at 18 k-points) and 1.8 min (bands at 14 k-points) on 16 vCPUs (AMD EPYC).", "BoltzTraP2, band interpolation and Boltzmann transport (16 atoms, 12 bands, 124 irreducible k-points): 5 s on 4 vCPUs (AMD EPYC).", "BoltzTraP2, band interpolation and search for valleys (16 atoms, 12 bands, 124 irreducible k-points): 3 s on 4 vCPUs (AMD EPYC).", "Together these used 69 vCPU-minutes."]}}